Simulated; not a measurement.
{"formula": "NaTlCaCl4", "space_group": "Imma", "property": "orbital make-up of the electronic states", "method": {"name": "r²SCAN+rVV10, with Löwdin's projections of the states", "program": "our DFT code", "known_error": "In our tests on 61 crystals, our DFT code and VASP agreed within 0.05 eV on a centre and 1 point on a share nine times in ten, but another choice of orbitals often changes a share by 10 to 60% of itself, and typically moves a centre by 0.1 eV, or by 0.3 for an early metal's d and 0.7 for a metal's p."}, "notes": ["Our DFT code projects the states on free atoms' orbitals, made orthogonal by Löwdin's method, and our own script averages over energy, so counts and shares are approximate.", "A shell's centre is the mean energy of the middle 80% of its filled states, over all its element's atoms, and its marks are the means around their 10% and 90% points. Its count includes its share of the bonds, so a formally empty shell has one too.", "Energies are from the valence-band top, and states are counted down to −17 eV. A shell may have gaps between its marks, so its centre is a mean and needn't be a level. Weight in a distant band can pull a mark far out, and the centre too.", "The shares of the highest filled and the lowest empty state are means over any states that are degenerate with them. Those within 0.3 eV can differ, since a flatter band nearby can outweigh that state.", "The rest of the states lies in shells that aren't named, such as most elements' outer s, or in no orbital, as between the atoms. Most metals' empty p shells aren't projected on, so their neighbours' counts and shares take in part of that weight.", "The empty d shell of Ca is projected on for the shares, and not for the counts.", "The d shell of Ca is wide enough to take in part of the neighbours' states, so its weight in the filled states can be too high.", "These states are calculated without spin–orbit coupling, which would split Tl 6p.", "The remaining notes are on the crystal's structure and ground state.", "Without spin–orbit coupling, the gap in r²SCAN+rVV10 of a halide of Tl or Pb is typically about 10% too narrow.", "With spin–orbit coupling a gap in r²SCAN+rVV10 is usually too narrow, so it needn't be nearer the real one than the gap without."], "caution": "The crystal's structure or ground state is in some doubt; see the notes after the results.", "values": {"filled_shells": {"Tl 6s": {"electrons_per_atom": 2.0, "centre_eV": -2.88, "lower_mark_eV": -4.4, "upper_mark_eV": -0.2}, "Tl 6p": {"electrons_per_atom": 0.7, "centre_eV": null, "lower_mark_eV": null, "upper_mark_eV": -1.5}, "Cl 3p": {"electrons_per_atom": 5.7, "centre_eV": -1.98, "lower_mark_eV": -2.9, "upper_mark_eV": -1.1}}, "shares_within_0.3_eV_of_the_valence_band_top_percent": {"Cl 3p": 64, "Tl 6s": 31, "Ca 3d": 2, "Tl 6p": 1, "the rest": 2}, "shares_within_0.3_eV_of_the_conduction_band_bottom_percent": {"Tl 6p": 68, "Cl 3p": 7, "Ca 3d": 6, "the rest": 19}, "shares_of_the_highest_filled_state_percent": {"Cl 3p": 65, "Tl 6s": 32, "Ca 3d": 1, "Tl 6p": 1, "the rest": 1}, "shares_of_the_lowest_empty_state_percent": {"Tl 6p": 64, "Ca 3d": 3, "Cl 3p": 3, "the rest": 30}}, "structure": {"cell": {"a": 8.428, "b": 9.609, "c": 10.014}, "sites": [["Na", "4a", 0, 0, 0], ["Tl", "4e", 0, 0.25, 0.686], ["Ca", "4c", 0.25, 0.25, 0.25], ["Cl", "8h", 0, 0.0663, 0.2673], ["Cl", "8i", 0.2036, 0.25, -0.0169]], "relaxed_in": "r²SCAN+rVV10", "starting_structure": "a calculated one from the Alexandria database"}, "ground_state": {"method": "r²SCAN+rVV10", "program": "our DFT code", "energy_above_hull_meV_per_atom": 65, "magnetic_order": "none"}, "notes_on_the_results": {"notes": ["Part of Tl 6p lies far down, among the s bands, which pull its lower mark down to −14.1 eV, and can pull its centre too, which comes out at −4.70 eV, so neither is given as a value.", "The remaining notes are on the crystal's structure and ground state.", "The crystal's relaxation moved far from the starting structure."]}, "run_times": {"this_property": ["Our DFT code, r²SCAN+rVV10 single point with density of states, 2 runs (14 atoms, 4×4×4 k-mesh, 9×9×9 k-mesh for the density of states): 43 to 48 s each on 16 vCPUs (Intel Xeon).", "Of these, the runs added for the analysis of the shells (methods run: r²SCAN+rVV10) used 11 vCPU-minutes.", "Of these, the runs added for the analysis of the band edges (methods run: r²SCAN+rVV10) used 13 vCPU-minutes.", "A calculation may also rest on runs that weren't added for it."]}}